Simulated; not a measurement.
{"formula": "PbO", "space_group": "Pbcm", "property": "point defect", "of": {"defect": "Pm on Pb's site"}, "method": {"name": "r²SCAN+rVV10 supercell at one k-point, searched from several starting structures in PBEsol, relaxed in VASP, given its energies by single points in our DFT code, corrected for its size, and set against HSE06's band edges, with the 4f electrons of Pm held in the core, as many as Pm³⁺ has", "program": "VASP 6.6.1 for the supercells' structures, with our DFT code for their energies, our DFT code for the band edges and the permittivity, and pydefect 0.10.1 for the correction", "known_error": "This sort of defect wasn't checked systematically, but donors' levels deeper than 0.1 eV were 0.4 eV from measured ones on average, and anion vacancies' 0.6 eV; any level at which the 4f shell of Pm gains or loses an electron is missing, and so is any charge that needs one; formation energies were 0.5 eV off for Schottky and Frenkel pairs, nearly all in halides, and a like calculation of neutral oxygen vacancies was 0.8 eV off. All those tests but the oxygen vacancies' had VASP's energies for the supercells, and not our DFT code's. The cells weren't relaxed again in our DFT code, which would usually change the energies only slightly."}, "notes": ["The 4f electrons of Pm are held in the core, so any band edge, level or trapping that they would bring is left out.", "Only the nearest neighbours are listed, so longer bonds may be left out. In such a compound of Pb, HSE06's gap may be too wide as well as too narrow, and the levels' depths err with it. The edges' error also passes into the formation energies of charged states, and of those with a shallow or localised carrier.", "The remaining notes are on the crystal's structure and ground state.", "The crystal's relaxation began in space group Pca2_1 with 8 atoms in the primitive cell, and ended within 0.03 Å of the higher symmetry of space group Pbcm.", "The gap in r²SCAN+rVV10 is typically 20 to 30% too narrow, by our tests.", "With spin–orbit coupling a gap in r²SCAN+rVV10 is usually too narrow, so it needn't be nearer the real one than the gap without."], "structure": {"cell": {"a": 5.93, "b": 5.508, "c": 4.706}, "sites": [["Pb", "4d", 0.2298, 0.0109, 0.25], ["O", "4d", 0.1329, 0.407, 0.25]], "relaxed_in": "r²SCAN+rVV10", "starting_structure": "a calculated one from the Materials Project"}, "values": {"host_band_gap_eV": 2.96, "stable_charges": [1, 0], "transition_levels": [{"charges": "+1/0", "above_valence_band_eV": 2.95, "below_conduction_band_eV": 0.0, "kind": "shallow donor"}], "formation_energy_with_fermi_level_at_valence_band_top_eV": {"+1": -0.55, "0": 2.4, "-1": 5.47}, "formation_energy_with_fermi_level_in_mid_gap_eV": 0.93, "growth_for_these_energies": {"favours_the_defect": "most", "chemical_potentials_from_elements_at_0_K_eV": {"Pm": -5.52, "Pb": 0.0}, "in_equilibrium_with": ["elemental Pb", "solid Pm₂O₃ from the Materials Project"]}}, "ground_state": {"method": "r²SCAN+rVV10", "program": "our DFT code", "energy_above_hull_meV_per_atom": 0, "magnetic_order": "none"}, "notes_on_the_results": {"notes": ["Charges from +1 to −1 were calculated, in a supercell of 64 atoms whose images lie 11.1 Å apart. There, at one mean-value k-point, away from Γ, VASP relaxed nine defect structures with PBEsol, and then, with r²SCAN+rVV10, the best at each charge that the defect held. A relaxation stops, often at its first step in the second functional, once it is predicted to gain under 4 meV more in the first or 8 meV in the second, and that gain is counted. One that runs out of steps may have up to 50 meV left. The size correction (after Kumagai and Oba) uses a static permittivity of 9 to over 200 by axis.", "Aligned by the mean electrostatic potential, HSE06's valence-band top lies 0.39 eV below r²SCAN+rVV10's, and its conduction-band bottom 0.15 eV above r²SCAN+rVV10's, whose gap is 2.42 eV with the supercell's settings. These values leave out spin–orbit coupling, which narrows the ground state's gap by 0.12 eV. Unless it is said below, a deep level stays put while those edges move, so its depth changes by that edge's shift.", "The formation energies and levels are from single points in our DFT code with r²SCAN+rVV10, at the same k-point, on the structures that VASP relaxed: the perfect cell's and the defect's at charges of +1, 0 and −1. The elements' energies are our DFT code's too, as the chemical potentials are. The structures, the spins, the orbitals that decide which states count and the band masses are VASP's. So are r²SCAN's own gap and band edges above. Our DFT code holds the 4f electrons of Pm in the core too, with an f projector that was set by agreement with VASP.", "The level (+1/0) is shallow: no deeper state of its electron was found by a search that began in PBEsol, and a hydrogen-like model with a calculated band mass of 0.34 free-electron masses binds it by under 0.01 eV. No negative state was found to be stable in the gap (though the crossing (+1/−1) lies only 0.05 eV inside the conduction band).", "At a charge of +1, it has 4 O at 2.17 to 2.36 Å, where Pb had 4 O at 2.23 to 2.46 Å, and lies 0.3 Å off the site.", "At a charge of −1 it or the atoms near it can rearrange, but the best such structure that was found misses being stable by 0.11 eV where it comes nearest: it has 4 O at 2.21 to 2.36 Å, where Pb had 4 O at 2.23 to 2.46 Å.", "O₂ is taken as no richer than at 1000 K and 1 bar, and all else is at 0 K. With the Fermi level less than 0.55 eV above the valence-band top its energy is below zero, so it would form until it had pushed the Fermi level back."]}, "run_times": {"this_property": ["Our DFT code, r²SCAN single point, 2 runs (8 atoms): 5 s (72 k-points) and 8 s (240 k-points) on 4 vCPUs (AMD EPYC 9R45).", "Our DFT code, r²SCAN single point with band energies, 4 runs (8 atoms): from 6 s (72 k-points, bands at 15 k-points) to 11 s (72 k-points, bands at 91 k-points) on 4 vCPUs, summing to 37 s.", "Our DFT code, r²SCAN single point with band energies (8 atoms, 72 k-points, bands at 49 k-points): 4 s on 16 vCPUs (AMD EPYC).", "Our DFT code, HSE06 single point with band energies (8 atoms, 64 k-points, bands at 5 k-points): 53 s on 16 vCPUs (AMD EPYC).", "Our DFT code, r²SCAN DFPT Γ-point phonons, permittivity and Born charges with their ground state (8 atoms, 96 k-points, further k-points of its own for the field's response): 1.8 min on 4 vCPUs (Intel Xeon Platinum 8375C).", "Our DFT code, r²SCAN DFPT Γ-point phonons with their ground state (8 atoms, 384 k-points): 72 s on 4 vCPUs (AMD EPYC 9R45).", "pydefect, finite-size charge corrections, 11 runs: 2 to 4 s each on 4 vCPUs, summing to 35 s.", "Our DFT code, r²SCAN+rVV10 single point, 3 runs (64 atoms, 1 k-point): from 13 s (charged cell) to 21 s (spin-polarised) on 16 vCPUs (Intel Xeon), summing to 50 s.", "Our DFT code, r²SCAN+rVV10 single point (64 atoms, 1 k-point): 28 s on 4 vCPUs (Intel Xeon).", "Our DFT code, r²SCAN+rVV10 single point with band energies (8 atoms, 108 k-points, bands at 4 k-points): 8 s on 4 vCPUs (Intel Xeon).", "Its runs, timed or not, include those on the perfect crystal, and any on an element, but not those behind its hull of competing phases."]}}